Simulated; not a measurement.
{"formula": "TiNb3Ru4", "space_group": "P4/mmm", "property": "magnetic ground state among collinear orders", "method": {"name": "r²SCAN", "program": "dft", "known_error": "On metals with no moment on V to Ni or in an f shell in our tests, it told rightly whether a magnet has a net moment or is an antiferromagnet in 4 of 7, gave moments to 7 of 18 that have no magnetic order, and made weak magnets' moments several times too large. Its competing phases and elements may have used any of our builds. Put on one zero, their energies agreed within 0.13 meV per atom in nine of ten, but about one magnetic run in fifty ended in another state."}, "notes": ["The moments are spins alone, and a site's is that within a sphere whose radius is about 0.4 of its atom's shortest bond.", "A label such as Ru2 counts that element's sites, in the structure's order."], "caution": "Some of these results are doubtful; see the notes after them.", "structure": {"cell": {"a": 3.069, "c": 13.157}, "sites": [["Ti", "1a", 0, 0, 0], ["Nb", "1b", 0, 0, 0.5], ["Nb", "2g", 0, 0, 0.2428], ["Ru", "2h", 0.5, 0.5, 0.1154], ["Ru", "2h", 0.5, 0.5, 0.3596]], "relaxed_in": "r²SCAN", "starting_structure": "a calculated one from the Alexandria database"}, "values": {"magnetic_order": "antiferromagnetic", "kind_of_order_is_decided_in_this_method": false, "net_moment_μB_per_formula_unit": 0.0, "site_moments_μB": {"Ru2": [0.18, -0.18]}, "list_of_orders": [{"order": "the ground state's order (spins opposed in all of the Ru2–Ru2 pairs at 9.45 Å)", "energy_meV_per_magnetic_atom": -1.3}, {"order": "parallel spins", "energy_meV_per_magnetic_atom": 0}, {"order": "no moments", "energy_meV_per_magnetic_atom": 1.1}]}, "ground_state": {"method": "r²SCAN", "program": "dft", "energy_above_hull_meV_per_atom": 52}, "notes_on_the_results": {"notes": ["By their coarse meshes of k-points, the list's energies can be several meV off.", "The magnetic order is undecided, since the lowest states are too close to rank with confidence. One of them has a net moment of 0.4 μB per formula unit, and the values are for another. Spins are parallel out to 9.43 Å, and opposed in all of the Ru2–Ru2 pairs at 9.46 Å and in none at 9.70 Å. The spins form (001) layers 3.7 to 9.5 Å apart, two up and two down. DFT often gives a metal weak moments that the real one lacks, so this one's may not be real.", "This is the lowest state found from 13 collinear starts. The list's distances and energies, per magnetic atom, are from rougher runs with fewer k-points, on the structure relaxed from parallel spins. With the two compared states relaxed and with the full k-points, this state lies 1.7 meV per magnetic atom below parallel spins. The atoms that count as magnetic here are half of the Ru."]}}